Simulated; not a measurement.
{"title": "On LaF₃(0001), one La atom takes 1 CH₃CN", "sort": "ligand addition", "process": "A model of a step in thermal atomic layer etching. Materials and reagents are varied systematically, so this pair needn't be a known or workable etch.", "surface": "LaF₃(0001). The reacting atom is one of the top La atoms, chosen for its low coordination. It starts with 9 F as neighbours, of which no F is terminal.", "notation": "Each energy is that of its equation's right side less the left, so it's negative where energy is released. What isn't in square brackets is a gas.", "series": [{"series": "On fluorides and fluorinated surfaces, a metal atom takes 1 CH₃CN", "what_changes": "the surface", "here": "LaF₃(0001)"}, {"series": "On LaF₃(0001), one La atom takes 1 of a neutral base", "what_changes": "the ligand", "here": "CH₃CN"}, {"series": "On LaF₃(0001), one La atom takes one CH₃CN after another", "what_changes": "their number", "here": 1}], "method": {"slab": "The slab was cut from the crystal, at r²SCAN+rVV10's lattice, as a stoichiometric and nonpolar one whose ending the learned potential PET-MAD chose. Both its sides were relaxed in r²SCAN+rVV10 before its lowest atoms were held. For this record DFT relaxed all but the 24 held atoms of the slab's 108 (La₂₇F₈₁), in a periodic cell of 12.39 by 12.39 Å at 60° (1.33 nm²) that is 30 Å high.", "dft": "Plane-wave PAW DFT in our DFT code, with a cutoff of 570 eV (around which the plane waves fade out), the Γ point alone, Gaussian smearing of 0.02 eV and a dipole correction. Each gas is one molecule in a box, at the same cutoff. Structures were converged on r²SCAN+rVV10's own forces, to 0.03 eV/Å unless a doubt says otherwise, by our optimiser, in which a learned potential only chooses the next point. Each energy is then a single point with a search for lower electronic states, magnetic ones included. The values in HSE06-D3(BJ), rev-vdW-DF2, RPBE and ωB97M-V are such single points on r²SCAN+rVV10's structures, and not those methods' own minima or saddles. RPBE has no dispersion term, so can put a state that dispersion binds, as it does a large adsorbed molecule, far too high.", "search": "Each changed surface was searched with the potential PET-MAD-S 1.6, learned from r²SCAN without spin, with D3(BJ) added, in 144 to 480 relaxations from random starts, short hot dynamics, ligands placed anew and hops of anions. Only forms in which every ligand is whole and bonded to the reacting atom, and no other metal atom has moved by over 1.6 Å, were counted. Those counts include a deeper search, from new starts and with more moves of anions, for the surface without its La atom and 3 F. The vacancy was also searched without the limit on moves, which gained 0.1 eV at most. Molecules' shapes and spins were searched with the learned potential OrbMol-v2. DFT relaxed the lowest one or few of each, and its own lowest is given. A lower form may exist.", "crystal": "The bulk crystal is LaF₃ in the space group P-3c1, relaxed in r²SCAN+rVV10, with a 4×4×3 mesh of k-points."}, "known_errors": ["This sort of step hasn't been checked against measurements on surfaces.", "A search with twice the effort and another seed led DFT to a form of one of the changed surfaces over 0.1 eV lower in 11 of 46 repeated cases (by up to 1.33 eV). Those repeats were made without any deeper search. On halides, slabs with 1.5 to 2.1 times the atoms changed 12 cases' energies by 0.076 eV on average (2.1% of their mean size), and by at most 0.22. VASP, on the same structures and where it found the same total moments, changed 26 cases' energies by 0.035 eV on average (1.3% of their mean size), and by at most 0.18. A finer k-mesh changed 24 cases' energies by 0.007 eV on average (0.2% of their mean size), and by at most 0.08.", "With two or more ligands on the atom, one search alone can miss a far lower form. ", "Molecules and crystals passed our check of the changes between like cases, against measured or tabulated enthalpies, which include the vibrations that these energies lack. r²SCAN+rVV10's mean errors, with their shares of the enthalpies' mean size, were 0.17 eV (5%) for 19 sublimations of halides, 0.10 eV (9%) for 13 gaseous dimers and adducts, 0.31 eV (33%) for 9 gas reactions that each exchange two to four F for Cl (half of it from InF₃ alone) and 0.33 eV (35%) for 4 reactions that form gaseous acetylacetonates. In the first two groups its values mostly lie above the enthalpies. On r²SCAN+rVV10's structures the four shares were 4, 8, 50 and 52% in HSE06-D3(BJ); 11, 10, 39 and 46% in rev-vdW-DF2; 43, 42, 41 and 53% in RPBE; 4, 5, 35 and 24% in ωB97M-V.", "Energies are electronic ones, extrapolated to no smearing, with no zero-point, thermal or entropy terms and no spin–orbit coupling. They hold for this slab and coverage, and the slab's size wasn't varied for this case.", "These are differences between minima. No barrier was calculated, nor any decomposition of the ligands, and each gas is the one written molecule, though some would condense or form larger ones."], "values": [{"quantity": "energy to take up the last ligand", "definition": "[the starting surface] + CH₃CN → [the surface with 1 CH₃CN on its La atom]", "eV": {"r²SCAN+rVV10": -0.67, "HSE06-D3(BJ)": -0.67, "rev-vdW-DF2": -0.57, "RPBE": -0.01, "ωB97M-V": -0.67}, "agreement": "The 4 methods with dispersion agree on the sign, and span 0.10 eV, or 15% of r²SCAN+rVV10's value."}, {"quantity": "energy for the atom to leave with its ligands", "definition": "[the surface with 1 CH₃CN on its La atom] → [the surface without its La atom and 3 F] + LaF₃(CH₃CN)", "eV": {"r²SCAN+rVV10": 6.09, "HSE06-D3(BJ)": 5.63, "rev-vdW-DF2": 5.03, "RPBE": 2.33, "ωB97M-V": 6.25}, "agreement": "The 4 methods with dispersion agree on the sign, and span 1.22 eV, or 20% of r²SCAN+rVV10's value. RPBE, without dispersion, has the same sign as r²SCAN+rVV10."}, {"quantity": "energy for the atom to leave as its plain halide", "definition": "[the starting surface] → [the surface without its La atom and 3 F] + LaF₃", "eV": {"r²SCAN+rVV10": 6.3, "HSE06-D3(BJ)": 5.88, "rev-vdW-DF2": 5.32, "RPBE": 3.04, "ωB97M-V": 6.5}, "agreement": "The 4 methods with dispersion agree on the sign, and span 1.18 eV, or 19% of r²SCAN+rVV10's value. RPBE, without dispersion, has the same sign as r²SCAN+rVV10."}, {"quantity": "energy of the whole removal from this site", "definition": "[the starting surface] + CH₃CN → [the surface without its La atom and 3 F] + LaF₃(CH₃CN)", "eV": {"r²SCAN+rVV10": 5.41, "HSE06-D3(BJ)": 4.96, "rev-vdW-DF2": 4.46, "RPBE": 2.31, "ωB97M-V": 5.58}, "agreement": "The 4 methods with dispersion agree on the sign, and span 1.12 eV, or 21% of r²SCAN+rVV10's value. RPBE, without dispersion, has the same sign as r²SCAN+rVV10."}, {"quantity": "energy of the whole removal from the bulk crystal", "definition": "[one La atom's share of the bulk crystal] + CH₃CN → LaF₃(CH₃CN)", "eV": {"r²SCAN+rVV10": 3.68, "HSE06-D3(BJ)": 3.49, "rev-vdW-DF2": 3.07, "RPBE": 1.65, "ωB97M-V": 3.81}, "agreement": "The 4 methods with dispersion agree on the sign, and span 0.74 eV, or 20% of r²SCAN+rVV10's value. RPBE, without dispersion, has the same sign as r²SCAN+rVV10."}], "states": {"about": "All of these are r²SCAN+rVV10's, unless a key names another method. An atom's number is its place in the cell, and a bonded neighbour is any atom within about 1.3 times the sum of the covalent radii. A slab's gap and edges are those of the whole thin slab at its k-points, surface states and underside included, so they aren't the material's own. Where a molecule has no bound empty level, its LUMO is a state of its box. The dipole is the whole cell's, and is positive where its positive end is on top. Numbers differ from state to state. Positions are those of the reacting atom, its ligands and their bonded neighbours, or of the atoms around a vacancy, with the vacuum along +z.", "each": [{"state": "the starting surface", "formula": "La₂₇F₈₁", "bonded_neighbours_Å": {"La27": "9 F at 2.37 to 2.97"}, "bonds_that_tie_it_to_the_surface_Å": {"La27": [2.37, 2.41, 2.42, 2.43, 2.48, 2.49, 2.51, 2.59, 2.97]}, "bader_charges_e": {"La27": 2.39}, "gap_eV": {"r²SCAN+rVV10": 6.93, "HSE06-D3(BJ)": 9.03}, "band_edges_from_the_vacuum_eV": {"r²SCAN+rVV10": {"highest_filled": -8.97, "lowest_empty": -2.04}, "HSE06-D3(BJ)": {"highest_filled": -10.04, "lowest_empty": -1.01}}, "dipole_e_Å": 0.01, "positions_Å": "La27 4.07 2.27 14.47; F65 6.55 1.16 13.26; F75 4.26 2.13 12.07; F83 3.93 4.47 13.26; F84 1.91 1.52 13.26; F85 4.13 0.00 13.67; F86 2.06 3.58 15.10; F87 6.19 3.58 14.66; F98 5.65 0.96 15.67; F99 2.54 0.83 15.67"}, {"state": "the surface with 1 CH₃CN on its La atom", "formula": "La₂₇C₂H₃NF₈₁", "other_starts_relaxed_by_dft_lie_higher_by_eV": [0.0, 0.0], "bonded_neighbours_Å": {"La27": "9 F at 2.40 to 3.04, N109 2.73"}, "bonds_that_tie_it_to_the_surface_Å": {"La27": [2.4, 2.41, 2.43, 2.48, 2.49, 2.52, 2.57, 2.63, 3.04]}, "ligands'_bonds_to_metal_atoms_Å": ["CH₃CN: N109–La27 2.73"], "rise_from_its_starting_place_Å": 0.1, "bader_charges_e": {"La27": 2.4, "N109": -1.33, "sum over the ligands": 0.04}, "gap_eV": {"r²SCAN+rVV10": 6.87, "HSE06-D3(BJ)": 8.58}, "band_edges_from_the_vacuum_eV": {"r²SCAN+rVV10": {"highest_filled": -8.37, "lowest_empty": -1.5}, "HSE06-D3(BJ)": {"highest_filled": -9.26, "lowest_empty": -0.68}}, "dipole_e_Å": 0.41, "positions_Å": "La27 4.06 2.26 14.57; F65 6.56 1.17 13.25; F75 4.26 2.14 12.09; F83 3.97 4.50 13.32; F84 1.90 1.52 13.27; F85 4.12 0.01 13.71; F86 2.05 3.62 15.08; F87 6.19 3.59 14.71; F98 5.72 0.91 15.66; F99 2.46 0.81 15.68; N109 4.37 2.96 17.20; C110 5.14 3.72 17.60; C111 6.10 4.69 18.05; H112 5.68 5.69 17.95; H113 7.01 4.60 17.45; H114 6.36 4.51 19.09"}, {"state": "CH₃CN", "formula": "C₂H₃N", "bader_charges_e": {"N1": -1.26}}, {"state": "the surface without its La atom and 3 F", "formula": "La₂₆F₇₈", "other_starts_relaxed_by_dft_lie_higher_by_eV": [0.05, 0.15], "bonded_neighbours_Å": {"F82": "La15 2.37, La26 2.47, La14 2.67", "F73": "La25 2.37, La26 2.58, La24 2.66", "F81": "La5 2.45, La24 2.46, La22 2.61", "F94": "La7 2.43, La19 2.55, La25 2.61", "F84": "La19 2.33, La22 2.37", "F83": "La7 2.31, La14 2.42", "F95": "La14 2.32, La15 2.37", "La15": "8 F at 2.37 to 2.96"}, "gap_eV": {"r²SCAN+rVV10": 6.39, "HSE06-D3(BJ)": 8.53}, "dipole_e_Å": 0.2, "positions_Å": "La15 0.14 2.26 14.46; F73 4.30 2.24 11.92; F81 4.04 4.77 13.41; F82 2.01 1.29 13.35; F83 4.10 -0.75 15.29; F84 -5.83 3.83 15.07; F94 6.53 1.07 13.49; F95 1.17 0.60 15.81"}, {"state": "LaF₃(CH₃CN)", "formula": "LaC₂H₃NF₃", "bonded_neighbours_Å": {"La1": "F2 2.13, F3 2.13, F4 2.13, N5 2.73"}, "bader_charges_e": {"La1": 2.25, "F2": -0.76, "F3": -0.76, "F4": -0.76, "N5": -1.36}, "homo_lumo_gap_eV": {"r²SCAN+rVV10": 5.74, "HSE06-D3(BJ)": 7.17}, "positions_Å": "La1 8.29 10.76 11.13; F2 6.28 10.68 11.83; F3 9.71 10.02 12.53; F4 8.82 12.63 10.27; N5 8.39 9.01 9.05; C6 8.45 8.27 8.17; C7 8.53 7.35 7.06; H8 9.40 7.57 6.46; H9 7.63 7.45 6.44; H10 8.60 6.33 7.44"}, {"state": "LaF₃", "formula": "LaF₃", "bonded_neighbours_Å": {"La1": "F2 2.10, F3 2.10, F4 2.10"}, "bader_charges_e": {"La1": 2.24, "F4": -0.75}}]}, "run_times": ["r²SCAN+rVV10 relaxation in our DFT code, with the learned potential PET-MAD choosing the steps, 10 runs (104 to 114 atoms): 36 to 258 s each on 16 vCPUs (AMD EPYC, Intel Xeon).", "r²SCAN+rVV10 single point in our DFT code, with a search for lower electronic states, 10 runs (104 to 114 atoms): 54 to 197 s each on 16 vCPUs (AMD EPYC, Intel Xeon).", "search for low forms with the learned potential PET-MAD and D3(BJ), 5 runs (104 to 114 atoms): 1,548 to 3,701 s each on 16 vCPUs (AMD EPYC, Intel Xeon).", "search for low forms with the learned potential PET-MAD and D3(BJ) (108 atoms): 1,878 s on 32 vCPUs (AMD EPYC).", "rev-vdW-DF2 single point in our DFT code, with a search for lower electronic states, 4 runs (104 to 114 atoms): 42 to 280 s each on 16 vCPUs (AMD EPYC, Intel Xeon).", "RPBE single point in our DFT code, with a search for lower electronic states, 4 runs (104 to 114 atoms): 34 to 77 s each on 16 vCPUs (AMD EPYC, Intel Xeon).", "HSE06-D3(BJ) single point in our DFT code, with a search for lower electronic states, 3 runs (104 to 114 atoms): 15 to 22 s each on one H100.", "ωB97M-V single point in our DFT code, with a search for lower electronic states, 3 runs (104 to 108 atoms): 33 to 36 s each on one H200.", "ωB97M-V single point in our DFT code, with a search for lower electronic states (114 atoms): 47 s on one H100.", "search for a molecule's low forms with the learned potential OrbMol-v2, 3 runs (4 to 10 atoms): 13 to 22 s each on 8 vCPUs (AMD EPYC).", "r²SCAN+rVV10 relaxation of a molecule in our DFT code, with the learned potential OrbMol-v2 choosing the steps, 3 runs (4 to 10 atoms): 18 to 158 s each on 16 vCPUs (AMD EPYC, Intel Xeon).", "r²SCAN+rVV10 single point of a molecule in our DFT code, with a search for lower electronic states, 2 runs (4 to 6 atoms): 30 to 62 s each on 8 vCPUs (AMD EPYC, Intel Xeon).", "rev-vdW-DF2 single point of a molecule in our DFT code, with a search for lower electronic states, 3 runs (4 to 10 atoms): 22 to 71 s each on 8 vCPUs (AMD EPYC).", "RPBE single point of a molecule in our DFT code, with a search for lower electronic states, 3 runs (4 to 10 atoms): 12 to 33 s each on 8 vCPUs (AMD EPYC, Intel Xeon).", "HSE06-D3(BJ) single point of a molecule in our DFT code, with a search for lower electronic states, 2 runs (4 to 6 atoms): 26 to 27 s each on 8 vCPUs (AMD EPYC).", "a run of our DFT code that needed more memory, 2 runs (6 to 10 atoms): 131 to 226 s each on 8 vCPUs (Intel Xeon).", "ωB97M-V single point of a molecule in our DFT code, with a search for lower electronic states, 2 runs (6 to 10 atoms): 77 to 154 s each on 16 vCPUs (AMD EPYC).", "r²SCAN+rVV10 single point of a molecule in our DFT code, with a search for lower electronic states (10 atoms): 66 s on 16 vCPUs (Intel Xeon 6975P-C).", "HSE06-D3(BJ) single point of a molecule in our DFT code, with a search for lower electronic states (10 atoms): 122 s on 16 vCPUs (Intel Xeon).", "ωB97M-V single point of a molecule in our DFT code, with a search for lower electronic states (4 atoms): 84 s on 8 vCPUs (AMD EPYC).", "HSE06-D3(BJ) single point in our DFT code, with a search for lower electronic states (104 atoms): 16 s on one H200.", "r²SCAN+rVV10 single point of the bulk crystal in our DFT code, with a search for lower electronic states (24 atoms): 11 s on 16 vCPUs (AMD EPYC).", "rev-vdW-DF2 single point of the bulk crystal in our DFT code, with a search for lower electronic states (24 atoms): 9 s on 16 vCPUs (AMD EPYC).", "RPBE single point of the bulk crystal in our DFT code, with a search for lower electronic states (24 atoms): 9 s on 16 vCPUs (AMD EPYC).", "HSE06-D3(BJ) single point of the bulk crystal in our DFT code, with a search for lower electronic states (24 atoms): 364 s on 16 vCPUs (AMD EPYC).", "ωB97M-V single point of the bulk crystal in our DFT code, with a search for lower electronic states (24 atoms): 36 s on one H200."]}